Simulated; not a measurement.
{"formula": "Ga5As3S3", "space_group": "Pmm2", "property": "point defect", "of": {"defect": "Ga vacancy", "site": ["Ga", "1a", 0, 0, 0]}, "method": {"name": "r²SCAN supercell at one k-point, searched from several starting structures in PBEsol, corrected for its size, and set against HSE06's band edges", "program": "VASP 6.6.1, with our DFT code for the band edges and the permittivity, and pydefect 0.10.1 for the correction"}, "notes": ["At a charge of −1 or above, the vacancy's holes can bond the anions around it in many ways. So further starting structures brought those anions together, or moved one towards the empty site. The most promising new structures, if any, were also relaxed in r²SCAN, and count where it finds them clearly lower. A still lower one isn't ruled out.", "The remaining notes are on the crystal's structure and ground state.", "The gap in r²SCAN is typically 20 to 30% too narrow, by our tests."], "caution": "Some of these results are doubtful; see the notes after them.", "values": {"host_band_gap_eV": 1.71, "stable_charges": null, "transition_levels": [{"charges": "+1/-1", "above_valence_band_eV": null, "below_conduction_band_eV": null}, {"charges": "-1/-2", "above_valence_band_eV": null, "below_conduction_band_eV": null}, {"charges": "-2/-3", "above_valence_band_eV": 1.16, "below_conduction_band_eV": 0.55}], "formation_energy_with_fermi_level_at_valence_band_top_eV": {"+1": 1.9, "0": 2.81, "-1": null, "-2": 3.54, "-3": 4.7}, "formation_energy_with_fermi_level_in_mid_gap_eV": null, "growth_for_these_energies": {"favours_the_defect": "most", "chemical_potentials_from_elements_at_0_K_eV": {"Ga": -0.91}, "in_equilibrium_with": ["the phases into which the crystal would decompose, in its place", "elemental As", "solid GaAs from the Materials Project"]}, "opposite_growth": {"chemical_potentials_from_elements_at_0_K_eV": {"Ga": -0.6}, "in_equilibrium_with": ["the phases into which the crystal would decompose, in its place", "solid Ga₂S₃ from the Materials Project", "solid GaS from the Materials Project"], "adds_to_formation_energy_eV": 0.31}, "unpaired_electrons": {"+1": 0, "-1": 0, "-2": 1, "-3": 0}, "capture_of_a_carrier": {"charge_before": 0, "captures": "hole", "zero_phonon_line_eV": 0.92, "relaxation_energy_eV": 0.71, "mean_phonon_energy_meV": 19, "huang_rhys_factor": 37.4, "classical_barrier_to_nonradiative_capture_eV": 0.02, "emission_peak_if_radiative_eV": null, "emission_width_at_300_K_eV": null}}, "structure": {"cell": {"a": 3.884, "b": 11.606, "c": 5.577}, "sites": [["Ga", "1a", 0, 0, 0], ["Ga", "2g", 0, 0.3454, 0.0274], ["Ga", "2h", 0.5, 0.1748, 0.5042], ["As", "1c", 0.5, 0, 0.2597], ["As", "2g", 0, 0.1767, 0.7627], ["S", "1b", 0, 0.5, 0.7964], ["S", "2h", 0.5, 0.3401, 0.2738]], "relaxed_in": "r²SCAN", "starting_structure": "a calculated one, made by putting other elements into a structure from the Materials Project or the Crystallography Open Database and relaxing it with the learned potential PET-OMat"}, "ground_state": {"method": "r²SCAN", "program": "our DFT code", "energy_above_hull_meV_per_atom": 20, "magnetic_order": "none"}, "notes_on_the_results": {"notes": ["Charges from +1 to −3 were calculated, in a supercell of 55 atoms whose images lie 9.6 Å apart. There, at one mean-value k-point, away from Γ, VASP relaxed 25 defect structures with PBEsol, and then, with r²SCAN, the best at each charge that the defect held. A relaxation stops, often at its first step in the second functional, once it is predicted to gain under 4 meV more in the first or 8 meV in the second, and that gain is counted. One that runs out of steps may have up to 50 meV left. The size correction (after Kumagai and Oba) uses a static permittivity of 10.2 to 12.7 by axis. Of three sites it is on the one that is lowest at a charge of −3, by 0.19 and 1.10 eV in PBEsol. Its other charges were started only there, and on another site its levels may differ.", "Aligned by the mean electrostatic potential, HSE06's valence-band top lies 0.19 eV below r²SCAN's, and its conduction-band bottom 0.23 eV above r²SCAN's, whose gap is 1.29 eV with the supercell's settings. Unless it is said below, a deep level stays put while those edges move, so its depth changes by that edge's shift.", "At a charge of −3, its 4 nearest As (at first 2.43 Å away) move about 0.3 Å inwards. At a charge of −2, with one unpaired electron and 45% of the atoms' spin on two As, its 4 nearest As (at first 2.43 Å away) move about 0.3 Å inwards. At a charge of +1, one As atom nearby moves 2.3 Å, into the empty site, and then has 3 As at 2.46 to 2.49 Å.", "These energies put the crystal 20 meV per atom above its competing phases of other formulas, which is within the functional's error, so it is taken as level with them, which narrows the chemical potentials' range or fixes them.", "At a charge of 0 the defect can capture a hole from the valence-band top, which frees 0.92 eV. The atoms then move, by 6.4 amu^½ Å in mass-weighted distance, and give 0.71 eV to phonons, so the emission peaks at 0.21 eV. Of that relaxation, 0.07 eV is the correction for the cell's size, mostly for the ions' polarisation beyond it. The motion and its forces are only those within the cell. By the forces that set off that motion, the phonons' mean energy is 19 meV, and so the Huang–Rhys factor is 37. That makes the band 0.27 eV wide at half its height in the cold, and 0.46 eV at 300 K. The two states' parabolas cross 0.02 eV up, which is the classical barrier to capture without light. Any error in HSE06's gap passes into these energies. This capture is at the level (+1/0), 0.92 eV above the valence-band top and 0.79 eV below the conduction-band bottom. That isn't among the levels above, since the state at a charge of 0 misses being stable by 0.37 eV where it comes nearest. In that state, with one unpaired electron and 41% of the atoms' spin on one Ga, one As atom nearby moves 2.3 Å, into the empty site, and then has 3 As at 2.47 to 2.58 Å. Stiff modes rule the phonons' mean energy, so the Huang–Rhys factor is a lower bound. By these energies so much of what the capture frees goes to phonons that it would hardly give light, so its peak and width are only for information. In our tests in GaN, this method's emission peaks were 0.15 to 0.9 eV too low.", "The closed shell at a charge of −1 came out unstable beside a stable open one, from whose structure it wasn't started. So a lower form or spin of it may have been missed, and its energy and levels aren't settled. That charge may be the lowest in mid-gap, so the energy there isn't settled.", "These numbers aren't settled, and are only for information. The charges that came out stable are +1, −2 and −3. With the Fermi level at the valence-band top, the formation energy came out at 3.20 eV at a charge of −1. Counted from the valence-band top, the runs put the level (+1/−2) at 0.55 eV. In mid-gap the formation energy came out at 1.83 eV.", "With the Fermi level less than 0.14 eV below the conduction-band bottom its energy is below zero, so it would form until it had pushed the Fermi level back.", "The size correction reaches 1.7 eV, so the energy at a charge of −3 is less sure. Its structure at a charge of −1 isn't described here, and may differ by bonds that are broken or made. No charge more positive than +1 was calculated, though one was stable low in the gap for most such vacancies that we took further, so a level may be missing. At a charge of +1 it has in effect become As on Ga's site beside a vacancy of As. No barrier to that change was calculated, so a plain vacancy may persist, with other levels. Only the nearest neighbours are listed, so longer bonds may be left out."], "on_the_method": {"known_error": "This sort of defect wasn't checked systematically, but donors' levels deeper than 0.1 eV were 0.4 eV from measured ones on average, and anion vacancies' 0.6 eV; formation energies were 0.5 eV off for Schottky and Frenkel pairs, nearly all in halides, and a like calculation of neutral oxygen vacancies was 0.8 eV off."}}, "run_times": {"this_property": ["Our DFT code, r²SCAN single point (11 atoms, 32 k-points): 12 s on 4 vCPUs (Intel Xeon).", "Our DFT code, HSE06 single point with band energies (11 atoms, 64 k-points, bands at 4 k-points): 1.8 min on 16 vCPUs (AMD EPYC).", "Our DFT code, r²SCAN single point with band energies (11 atoms, 72 k-points, bands at 4 k-points): 20 s on 4 vCPUs (Intel Xeon).", "Our DFT code, r²SCAN DFPT Γ-point phonons, permittivity and Born charges with their ground state (11 atoms, 100 k-points, further k-points of its own for the field's response): 2.2 min on 16 vCPUs (Intel Xeon).", "pydefect, finite-size charge corrections, 30 runs: 2 to 3 s each on 4 vCPUs (AMD EPYC), summing to 75 s.", "Its runs, timed or not, include those on the perfect crystal, and any on an element, but not those behind its hull of competing phases."]}}